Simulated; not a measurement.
{"formula": "Y2Pt8B", "space_group": "Amm2", "property": "optical response and colour of a metal", "method": {"name": "r²SCAN", "program": "dft", "known_error": "In our tests on 21 metals, its reflectance near 633 nm missed the measured one by 4 percentage points in the median, but by 19 to 28 in copper, TiN and AuAl₂, and in an earlier test by 38 in VN."}, "notes": ["The spectrum is that of independent particles, without local fields or spin–orbit coupling. The free electrons' damping isn't calculated, but taken as 0.1 eV. The transitions between bands are smeared by 0.1 eV, and their lifetimes, which would smooth peaks and dips, are left out.", "A reflectance is a flat surface's at normal incidence, and the colour is that of its mirror reflection in daylight. They and ε are means over polarisations. The film is free-standing and has that mean ε, and the sunlight is AM1.5G. The sphere is far smaller than the wavelength, and a value for a range is a mean over photon energy.", "The lowest plasmon is taken as the first energy at which ε₁ rises through zero with an ε₂ under 2, or under 5 if that zero is sharp. The strongest peak of energy loss can lie far higher. Over 8 eV ε₁ often grazes zero, so the plasmon can be many eV wide, and another zero could have counted. Its energy hasn't been tested against measurement."], "structure": {"cell": {"a": 4.253, "b": 16.717, "c": 5.305}, "sites": [["Y", "4d", 0, 0.1189, 0], ["Pt", "2a", 0, 0, 0.4446], ["Pt", "2b", 0.5, 0, 0.8511], ["Pt", "4d", 0, 0.1976, 0.4974], ["Pt", "4e", 0.5, 0.1037, 0.4547], ["Pt", "4e", 0.5, 0.2434, 0.759], ["B", "2b", 0.5, 0, 0.2345]], "relaxed_in": "r²SCAN", "starting_structure": "a calculated one, made by putting other elements into a structure from the Materials Project or the Crystallography Open Database and relaxing it with the learned potential PET-OMat"}, "values": {"unscreened_plasma_energy_of_free_electrons_eV": 3.86, "least_unscreened_plasma_energy_over_polarisations_eV": 2.87, "polarisation_of_plasmon_and_onset": "along a", "lowest_plasmon_eV": 13.14, "interband_onset_eV": null, "reflectance_percent": {"450 nm": 57, "550 nm": 61, "633 nm": 65, "650 nm": 65}, "permittivity_at_633_nm": {"ε1": -8.7, "ε2": 26}, "interband_ε2": {"0.5 eV": 82, "0.75 eV": 51, "1 eV": 44, "1.25 eV": 37, "1.5 eV": 38, "2 eV": 25, "3 eV": 13, "5 eV": 7.0}, "plasmonic_quality_−ε1/ε2_at_633_nm": 0.33, "colour_CIELAB": {"L*": 83, "a*": 1, "b*": 4, "C*": 4}, "sunlight_absorbed_by_an_opaque_piece_percent": 36, "daylight_through_a_10_nm_film_percent": 20, "width_of_hyperbolic_range_eV": 0.0, "absorption_of_a_small_sphere_in_water_um2_per_um3": {"400 to 700 nm": 15, "700 to 1350 nm": 3.7}, "mean_interband_ε2_from_800_to_2500_nm": 47}, "ground_state": {"method": "r²SCAN", "program": "dft", "energy_above_hull_meV_per_atom": 32, "magnetic_order": "none"}, "notes_on_the_results": {"notes": ["The free electrons' plasma energy is 3.86 eV (5.0 along a, 2.9 along b and 3.5 along c). The plasmon is given for light polarised along a, where the crystal conducts best. That polarisation's ε₁ first rises through zero at 6.28 eV, but with an ε₂ of 4.3 that is too damped to count as a plasmon. With such a loss a zero counts only if its width is under a fifth of its energy, and this one's width is more than that energy. The lowest zero that is sharp, or has little loss, is the plasmon at 13.14 eV.", "For light polarised along a, the ε₂ of the transitions between bands is already over 1 at 0.3 eV, the lowest energy that is looked at, so no onset is given. A clear window, in which it stays under 1 just above the plasmon, is looked for only where the plasmon lies under 5 eV.", "At 633 nm, depending on the polarisation, it reflects 68% along a, 66% along b and 61% along c, a contrast of 6 points by the unrounded values.", "The absorption of a small sphere of it in water has no strong, clear peak between 0.5 and 5 eV, but rises to 73 μm² per μm³ by 5 eV. The sphere's plasmon needs ε₁ near −3.5 and a small ε₂.", "From 6.29 eV to 8 eV, the highest that is looked at, ε₁ is negative for one polarisation and positive for another, and that is the widest of several such stretches. But to count as hyperbolic it has to be larger in size than ε₂ in both, and no such range is 0.05 eV wide. Within that stretch it comes nearest at 7.99 eV, where ε is 0.87 + 4.3i along a, 0.01 + 4.2i along b and −0.47 + 5.4i along c."]}, "run_times": {"this_property": ["r²SCAN single point with independent-particle optics (11 atoms, 320 k-points, 160-point k-mesh for the optics, 192 bands, k·p interpolation between the k-points): 2.9 min on 4 vCPUs (AMD EPYC)."]}}